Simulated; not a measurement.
{"formula": "InGa3O6", "space_group": "P-1", "property": "point defect", "of": {"defect": "Dy on In's site"}, "method": {"name": "HSE06 supercell at one k-point, with the atoms held where r²SCAN left them after a search in PBEsol, and corrected for its size, with the 4f electrons of Dy held in the core, as many as Dy³⁺ has", "program": "VASP 6.6.1, with our DFT code for the band gap and the permittivities, and pydefect 0.10.1 for the correction", "known_error": "This sort of defect wasn't checked systematically, but donors' levels deeper than 0.1 eV were 0.3 eV from measured ones on average, and anion vacancies' 0.5 eV; any level at which the 4f shell of Dy gains or loses an electron is missing, and so is any charge that needs one; it binds localised holes less deeply than our study in r²SCAN, by up to 2 eV in the widest gaps."}, "notes": ["Charges from +2 to −2 were calculated, in a supercell of 80 atoms whose images lie 9.7 Å apart. There, at one mean-value k-point, away from Γ, VASP relaxed 15 defect structures with PBEsol, and then, with r²SCAN, the best at each charge that the defect held. A relaxation stops, often at its first step in the second functional, once it is predicted to gain under 4 meV more in the first or 8 meV in the second, and that gain is counted. One that runs out of steps may have up to 50 meV left. The size correction (after Kumagai and Oba) uses a static permittivity of 9.4 to 12.1 by axis.", "An electron that might trap itself beside it wasn't sought.", "The remaining notes are on the crystal's structure and ground state.", "The gap in r²SCAN is typically 20 to 30% too narrow, by our tests."], "caution": "Some of these results are doubtful; see the notes after them.", "structure": {"cell": {"a": 6.289, "b": 6.498, "c": 6.677, "alpha": 72, "beta": 61.95, "gamma": 75.79}, "sites": [["In", "2i", 0.0768, 0.3118, 0.195], ["Ga", "2i", 0.1081, 0.1729, 0.7089], ["Ga", "2i", 0.4052, 0.8117, 0.2941], ["Ga", "2i", 0.4222, 0.6883, 0.8169], ["O", "2i", 0.0628, 0.6664, 0.0614], ["O", "2i", 0.1295, 0.9665, 0.2635], ["O", "2i", 0.2392, 0.3233, 0.4042], ["O", "2i", 0.3013, 0.6778, 0.6035], ["O", "2i", 0.3683, 0.0101, 0.7688], ["O", "2i", 0.4555, 0.3527, 0.9321]], "relaxed_in": "r²SCAN", "starting_structure": "an ordered model of a disordered alloy, made by putting other elements into a structure from the Materials Project or the Crystallography Open Database and relaxing it with the learned potential PET-OMat"}, "values": {"stable_charges": null, "transition_levels": null}, "ground_state": {"method": "r²SCAN", "program": "our DFT code", "energy_above_hull_meV_per_atom": 12, "magnetic_order": "none"}, "notes_on_the_results": {"notes": ["VASP then ran HSE06 on two of the defect's structures and on the perfect cell, with the atoms held. Those are the states that were stable in r²SCAN or might become so, and the hybrid hasn't tested any other charge. The valence-band top is the perfect cell's highest level, moved by r²SCAN's step from its k-point to the true top, and the gap of 3.8 eV is HSE06's by our DFT code.", "Its levels in HSE06 aren't settled, since the study in r²SCAN, with self-interaction taken out, traps a hole on it, and the hybrid binds it less than that study does, and by under 0.6 eV if at all, on a structure from that study.", "Counting from the valence-band top, the study from r²SCAN's energies, in the same gap, has (+1/0) at 0.76 eV. That study's energy at a charge of +1 isn't plain r²SCAN's, whose self-interaction tends to spread a carrier. The trapped hole's energy is taken from its orbital, as calculated in the same structure without that carrier.", "These further numbers aren't settled. By HSE06's own states, at +1 and 0, (+1/0) lies 0.34 eV above the valence-band top."]}, "run_times": {"this_property": ["Our DFT code, r²SCAN single point (20 atoms, 48 k-points): 10 s on 4 vCPUs (AMD EPYC).", "Our DFT code, HSE06 single point with band energies (20 atoms, 48 k-points, bands at 3 k-points): 2.9 min on 16 vCPUs (AMD EPYC).", "Our DFT code, r²SCAN single point with band energies (20 atoms, 100 k-points, bands at 4 k-points): 9 s on 16 vCPUs (AMD EPYC).", "Our DFT code, r²SCAN DFPT Γ-point phonons, permittivity and Born charges with their ground state (20 atoms, 80 k-points, 80-point k-mesh for the density and further k-points of its own for the field's response): 2.5 min on 16 vCPUs (AMD EPYC).", "pydefect, finite-size charge corrections, 20 runs: 2 to 5 s each on 4 vCPUs, summing to 52 s.", "Its runs, timed or not, include those on the perfect crystal, and the semilocal search for the defect's structures."]}}